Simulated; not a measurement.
{"material": "amorphous Ti₀.₆B₀.₄O₁.₈ on GaN", "family": "amorphous insulators on GaN and silicon carbide", "design": {"channel": "GaN", "host": "Ti", "guest": "B", "share": 0.4, "nitrogen": 0}, "what": "one cell of amorphous Ti₀.₆B₀.₄O₁.₈", "formula": "Ti24B16O72", "method": "Quenched from the melt with the learned potential PET-MAD, which also gave the vibrations, and relaxed with its cell in r²SCAN (our DFT code). The gap with vibrations is from one snapshot, so its difference from the gap at rest is noisy. A gap is at Γ. It passes over one filled level for every 20 anions, and up to as many empty ones that are spread over fewer than ten atoms. The optical permittivity is from r²SCAN in VASP.", "check_against_measurements": {"summary": "Barriers for holes were compared with 18 photoemission values from three groups, mostly of simple oxides on GaN. A change of insulator within one group's values was 0.63 eV off, against 1.03 eV for predicting no change, but among the metal oxides alone it was hardly better than predicting no change. Barriers for electrons failed the same check (1.6 eV off, no better than no change), and oxynitrides, the interface's own dipole and the other properties are unchecked.", "properties": {"barrier for holes": {"bar": "missed, with an error in a change of 0.63 eV, where 0.5 was allowed and predicting no change gives 1.03", "least_change_taken_as_resolved": "0.65 eV"}}, "failed": {"barrier for electrons": "an error in a change of 1.63 eV, against a bar of 0.50 and 1.60 for predicting no change"}}, "known_limit": "Against 12 measured cases on GaN and SiC, ten of this method's conduction edges were within about 0.8 eV, as often high as low. MgO's was about 3 eV too low, and that of an oxide of Al and Ti 1.5 eV too high. So a change in the barrier for electrons between insulators was no better than predicting none.", "caveats": ["By our own rule, a cell is partly crystallised if its cations' strongest Bragg peak is over half a perfect crystal's. Glassy ones have 0.15 to 0.4 of it, and some lie between.", "The hybrid's gaps of these glasses can miss those of real films by about 2 eV either way. Silica's is 9.9 eV against a measured 8.9 (Afanas'ev and Stesmans, 2000), and MgO's barriers on GaN are 2.3 eV for holes and 0.1 for electrons, against a measured 1.2 and 2.8 (Supardan and colleagues, 2019)."], "quench_ps": 14.4, "partly_crystallised": false, "density_g_cm3": 2.661, "optical_permittivity_zz": 3.62, "gap_ev": {"r2scan": 3.463, "hse06": 4.719, "dielectric_dependent_pbe0": 5.755, "dielectric_dependent_pbe0_with_vibrations": 5.398}, "cations": {"B": {"anions_around": 3.0, "median_bond_angstrom": 1.371}, "Ti": {"anions_around": 5.25, "median_bond_angstrom": 1.899}}, "largest_force_left_ev_angstrom": 0.039, "structure_from_learned_potential": {"lattice_angstrom": [[11.647, 0.0, 0.0], [0.0, 11.647, 0.0], [0.0, 0.0, 11.647]], "sites_fractional": [["Ti", 0.0288, 0.7253, 0.2625], ["B", 0.3707, 0.3603, 0.5468], ["O", 0.997, 0.0746, 0.2098], ["Ti", 0.4118, 0.8863, 0.4791], ["O", 0.2784, 0.2782, 0.2012], ["O", 0.4764, 0.3121, 0.5608], ["Ti", 0.8612, 0.1589, 0.8868], ["Ti", 0.6575, 0.8349, 0.6233], ["Ti", 0.7927, 0.55, 0.2096], ["O", 0.0346, 0.3051, 0.476], ["Ti", 0.267, 0.6081, 0.196], ["O", 0.2603, 0.9263, 0.0836], ["O", 0.0527, 0.4012, 0.0425], ["O", 0.854, 0.4016, 0.2965], ["O", 0.5377, 0.1988, 0.3711], ["O", 0.5292, 0.8436, 0.0425], ["O", 0.7868, 0.1355, 0.7512], ["O", 0.1571, 0.7962, 0.4986], ["O", 0.5171, 0.5714, 0.4297], ["Ti", 0.1416, 0.2936, 0.6059], ["O", 0.3864, 0.5496, 0.2759], ["O", 0.7867, 0.0381, 0.9639], ["O", 0.8877, 0.2391, 0.0246], ["Ti", 0.2058, 0.7942, 0.0323], ["O", 0.034, 0.2733, 0.2379], ["Ti", 0.1168, 0.5479, 0.9822], ["O", 0.3273, 0.7144, 0.1073], ["O", 0.3254, 0.6703, 0.6833], ["O", 0.9345, 0.64, 0.7148], ["O", 0.3557, 0.4777, 0.5538], ["O", 0.0873, 0.7118, 0.9154], ["Ti", 0.6209, 0.8457, 0.161], ["Ti", 0.6305, 0.6946, 0.4107], ["B", 0.7923, 0.3012, 0.2814], ["O", 0.3368, 0.9359, 0.6033], ["O", 0.1214, 0.932, 0.9335], ["Ti", 0.4843, 0.0491, 0.3021], ["Ti", 0.1544, 0.3653, 0.1693], ["O", 0.121, 0.6753, 0.1178], ["B", 0.9673, 0.8724, 0.4478], ["B", 0.7638, 0.7342, 0.0339], ["Ti", 0.2621, 0.0285, 0.9594], ["O", 0.3737, 0.94, 0.3366], ["O", 0.6764, 0.3121, 0.2733], ["O", 0.9565, 0.7692, 0.3915], ["O", 0.2025, 0.5446, 0.8561], ["B", 0.3217, 0.1868, 0.1426], ["O", 0.4994, 0.3932, 0.3257], ["O", 0.5168, 0.0142, 0.4722], ["Ti", 0.2163, 0.6888, 0.7848], ["B", 0.5717, 0.3022, 0.3245], ["O", 0.7147, 0.9771, 0.6468], ["O", 0.409, 0.1242, 0.1866], ["O", 0.1827, 0.6945, 0.3261], ["B", 0.8238, 0.9315, 0.9732], ["B", 0.0154, 0.9661, 0.905], ["O", 0.9221, 0.8867, 0.9186], ["B", 0.2266, 0.7351, 0.4293], ["Ti", 0.0055, 0.4068, 0.3713], ["O", 0.272, 0.1617, 0.0376], ["B", 0.993, 0.9726, 0.2665], ["O", 0.8278, 0.4239, 0.6584], ["O", 0.1193, 0.1368, 0.6399], ["O", 0.7681, 0.8558, 0.0491], ["O", 0.0198, 0.8736, 0.2061], ["O", 0.9613, 0.5379, 0.9201], ["O", 0.9935, 0.076, 0.8723], ["O", 0.1341, 0.4641, 0.2871], ["O", 0.7875, 0.4551, 0.0815], ["O", 0.9669, 0.9707, 0.3823], ["Ti", 0.9532, 0.5104, 0.619], ["B", 0.9594, 0.1826, 0.239], ["O", 0.5306, 0.6712, 0.888], ["O", 0.6046, 0.9865, 0.2237], ["O", 0.7152, 0.6861, 0.1278], ["O", 0.5427, 0.5783, 0.6661], ["O", 0.3397, 0.7256, 0.4547], ["Ti", 0.5363, 0.1669, 0.5438], ["O", 0.2473, 0.0665, 0.7913], ["B", 0.1896, 0.1547, 0.7329], ["B", 0.7309, 0.0928, 0.6596], ["O", 0.3009, 0.7754, 0.8935], ["B", 0.7927, 0.4099, 0.7686], ["O", 0.7175, 0.5879, 0.3379], ["B", 0.4694, 0.5045, 0.3432], ["O", 0.7327, 0.7776, 0.4982], ["O", 0.4758, 0.1123, 0.6828], ["O", 0.6849, 0.1688, 0.5805], ["O", 0.0765, 0.4356, 0.6602], ["Ti", 0.4641, 0.812, 0.9003], ["O", 0.2364, 0.4904, 0.0881], ["O", 0.2089, 0.2672, 0.7553], ["Ti", 0.3961, 0.9979, 0.7369], ["O", 0.5251, 0.7754, 0.5374], ["O", 0.9293, 0.6158, 0.212], ["O", 0.116, 0.7824, 0.699], ["O", 0.5083, 0.8722, 0.7597], ["Ti", 0.9388, 0.6825, 0.8599], ["O", 0.8463, 0.1976, 0.271], ["O", 0.796, 0.6871, 0.935], ["B", 0.0879, 0.8173, 0.5922], ["O", 0.7084, 0.7361, 0.7296], ["O", 0.7096, 0.476, 0.8171], ["Ti", 0.8949, 0.3896, 0.9932], ["O", 0.8509, 0.3342, 0.842], ["O", 0.574, 0.7725, 0.2915], ["O", 0.2758, 0.2957, 0.5247], ["Ti", 0.4234, 0.6148, 0.571], ["O", 0.988, 0.8744, 0.5644], ["O", 0.9703, 0.5287, 0.4643], ["Ti", 0.6322, 0.6111, 0.7856], ["O", 0.4004, 0.9799, 0.9062]]}, "structure_after_r2scan": {"lattice_angstrom": [[12.427, 0.362, 0.281], [0.362, 11.177, 0.04], [0.281, 0.04, 11.132]], "sites_fractional": [["Ti", 0.0155, 0.677, 0.301], ["B", 0.342, 0.3846, 0.5467], ["O", 0.0059, 0.0436, 0.1871], ["Ti", 0.3932, 0.8947, 0.4681], ["O", 0.2824, 0.2395, 0.2503], ["O", 0.4413, 0.328, 0.526], ["Ti", 0.8749, 0.1632, 0.8494], ["Ti", 0.6256, 0.8475, 0.6212], ["Ti", 0.794, 0.5521, 0.1986], ["O", 0.0092, 0.3028, 0.4882], ["Ti", 0.243, 0.5616, 0.233], ["O", 0.2515, 0.9434, 0.1091], ["O", 0.0701, 0.3819, 0.0425], ["O", 0.8612, 0.3919, 0.2848], ["O", 0.5552, 0.2059, 0.3509], ["O", 0.526, 0.8562, 0.0281], ["O", 0.7919, 0.1413, 0.7183], ["O", 0.1463, 0.7051, 0.569], ["O", 0.4979, 0.5733, 0.4228], ["Ti", 0.1172, 0.3046, 0.6076], ["O", 0.3626, 0.5058, 0.3054], ["O", 0.8024, 0.0489, 0.9416], ["O", 0.917, 0.2313, 0.9916], ["Ti", 0.1856, 0.8085, 0.0842], ["O", 0.0408, 0.244, 0.2368], ["Ti", 0.1307, 0.5339, 0.0024], ["O", 0.2765, 0.6977, 0.1532], ["O", 0.3401, 0.7066, 0.7108], ["O", 0.9435, 0.6791, 0.7036], ["O", 0.3336, 0.5051, 0.5712], ["O", 0.1084, 0.71, 0.9659], ["Ti", 0.6202, 0.8399, 0.1402], ["Ti", 0.6116, 0.6846, 0.4003], ["B", 0.8071, 0.29, 0.2619], ["O", 0.3194, 0.9598, 0.5972], ["O", 0.1164, 0.9506, 0.9571], ["Ti", 0.4979, 0.0562, 0.2876], ["Ti", 0.1726, 0.3202, 0.1666], ["O", 0.0929, 0.6022, 0.1666], ["B", 0.0151, 0.8819, 0.4646], ["B", 0.78, 0.7358, 0.0164], ["Ti", 0.2491, 0.0398, 0.9737], ["O", 0.3902, 0.949, 0.3152], ["O", 0.6994, 0.3021, 0.2482], ["O", 0.9715, 0.7813, 0.4261], ["O", 0.2324, 0.5444, 0.8762], ["B", 0.332, 0.1789, 0.1565], ["O", 0.5359, 0.4098, 0.287], ["O", 0.4993, 0.0276, 0.4687], ["Ti", 0.234, 0.6965, 0.8255], ["B", 0.5962, 0.306, 0.2969], ["O", 0.6886, 0.9873, 0.6429], ["O", 0.4323, 0.1279, 0.1558], ["O", 0.169, 0.6538, 0.3669], ["B", 0.836, 0.9373, 0.964], ["B", 0.023, 0.9688, 0.9017], ["O", 0.9396, 0.8869, 0.9286], ["B", 0.2112, 0.7009, 0.4657], ["Ti", 0.0034, 0.3833, 0.3562], ["O", 0.2631, 0.1831, 0.0566], ["B", 0.036, 0.9508, 0.2603], ["O", 0.8409, 0.4751, 0.6379], ["O", 0.1324, 0.1369, 0.6244], ["O", 0.7686, 0.8615, 0.03], ["O", 0.0679, 0.839, 0.2125], ["O", 0.0073, 0.5378, 0.8987], ["O", 0.9972, 0.0625, 0.8283], ["O", 0.1424, 0.4185, 0.2984], ["O", 0.8329, 0.4613, 0.061], ["O", 0.0339, 0.9711, 0.3824], ["Ti", 0.9592, 0.5559, 0.5912], ["B", 0.9694, 0.1573, 0.2236], ["O", 0.5169, 0.6657, 0.8875], ["O", 0.6166, 0.9829, 0.2166], ["O", 0.714, 0.6818, 0.0993], ["O", 0.5355, 0.576, 0.6535], ["O", 0.3127, 0.7419, 0.4646], ["Ti", 0.5177, 0.1817, 0.5346], ["O", 0.2308, 0.0866, 0.802], ["B", 0.1552, 0.1575, 0.7403], ["B", 0.7125, 0.106, 0.6498], ["O", 0.3034, 0.7835, 0.9345], ["B", 0.8067, 0.4321, 0.748], ["O", 0.7024, 0.5713, 0.3277], ["B", 0.4655, 0.4931, 0.3401], ["O", 0.6961, 0.7771, 0.4881], ["O", 0.4478, 0.1396, 0.6809], ["O", 0.6528, 0.1907, 0.5854], ["O", 0.0652, 0.4689, 0.644], ["Ti", 0.4515, 0.8158, 0.8969], ["O", 0.2457, 0.4514, 0.1], ["O", 0.1212, 0.2717, 0.7769], ["Ti", 0.3756, 0.0189, 0.7321], ["O", 0.5007, 0.7837, 0.5256], ["O", 0.8915, 0.6565, 0.2228], ["O", 0.1067, 0.787, 0.759], ["O", 0.4905, 0.8877, 0.7473], ["Ti", 0.9781, 0.6979, 0.8566], ["O", 0.8613, 0.1799, 0.2506], ["O", 0.8416, 0.6865, 0.9284], ["B", 0.0969, 0.797, 0.6365], ["O", 0.6797, 0.7414, 0.7292], ["O", 0.712, 0.4753, 0.8025], ["Ti", 0.9345, 0.388, 0.9655], ["O", 0.8726, 0.3486, 0.8094], ["O", 0.5657, 0.7609, 0.2686], ["O", 0.2501, 0.3254, 0.543], ["Ti", 0.413, 0.6334, 0.5804], ["O", 0.0447, 0.8912, 0.5817], ["O", 0.9791, 0.5441, 0.4146], ["Ti", 0.617, 0.6055, 0.7755], ["O", 0.379, 0.9912, 0.9081]]}, "run_times": ["r²SCAN and HSE06 on the channel's crystal in our DFT code (4 atoms): 11 s on 16 vCPUs (Intel Xeon).", "melt, quench and vibrations of the glass with PET-MAD, 6 runs (112 atoms): 1,179 to 2,327 s each on 4 vCPUs (AMD EPYC, Intel Xeon).", "r²SCAN relaxation of the glass in our DFT code, 6 runs (112 atoms): 218 to 705 s each on 16 vCPUs (AMD EPYC, Intel Xeon).", "levels of the glass in our DFT code, once with HSE06 and twice with dielectric-dependent PBE0, 6 runs (112 atoms): 315 to 599 s each on 16 vCPUs (AMD EPYC).", "melt and quench of the insulator on the channel with PET-MAD, 10 runs (289 atoms): 810 to 5,289 s each on 16 vCPUs (AMD EPYC, Intel Xeon).", "r²SCAN relaxation of the stack in our DFT code, 10 runs (379 atoms): 434 to 1,905 s each on 16 vCPUs (Intel Xeon)."]}